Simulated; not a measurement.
{"formula": "VRuB2", "space_group": "Pmc2_1", "property": "magnetic moments under pressure", "method": {"name": "r²SCAN, from cells of slightly less and more volume with the shape and atoms relaxed, at 0 K", "program": "dft", "known_error": "In our tests of r²SCAN on three strongly magnetic metals, the net moment's fall with pressure was within 12% of the measured one in two of them, but three times too small in YFe₂, and in 29 crystals whose d ln m/d ln V was 1 or more, another meta-GGA found no magnetic order in half, and typically differed by a factor of two in the rest."}, "caution": "The crystal's structure or ground state is in some doubt; see the notes after the results.", "values": {"log_moment_slope_with_log_volume": 18.8, "hydrostatic_bulk_modulus_GPa": 276}, "structure": {"cell": {"a": 2.912, "b": 4.325, "c": 5.932}, "sites": [["V", "2a", 0, 0.1299, 0], ["Ru", "2b", 0.5, 0.3601, 0.3598], ["B", "2a", 0, 0.3547, 0.6518], ["B", "2b", 0.5, 0.143, 0.7141]], "relaxed_in": "r²SCAN", "starting_structure": "a calculated one from the Materials Project"}, "ground_state": {"method": "r²SCAN", "program": "dft", "energy_above_hull_meV_per_atom": 112, "magnetic_order": "antiferromagnetic", "kind_of_order_is_decided_in_this_method": false}, "notes_on_the_results": {"notes": ["With 2% less and more volume (steps of 0.02 in ln V), and the shape and atoms relaxed, in the same magnetic order, the pressure changes by +5.78 and −5.28 GPa, which is a bulk modulus of 276 GPa. Each 1% of volume changes a by 0.31%, b by 0.39% and c by 0.30%.", "The integral of the spin density's size, which is 0.17 μB per atom, changes by −45.21% when squeezed and by +30.02% when stretched, so d ln m/d ln V is 18.81.", "The remaining notes are on the crystal's structure and ground state.", "The magnetic order is undecided, since the lowest states are too close to rank with confidence. DFT often gives a metal weak moments that the real one lacks, so this one's may not be real."]}, "run_times": {"this_property": ["r²SCAN relaxation in a fixed cell, 10 runs (16 atoms, 588 k-points, spin-polarised): from 26 s (2 steps) to 2.2 min (4 steps) on 16 vCPUs, summing to 13 min."]}}